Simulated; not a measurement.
{"formula": "Tl6SCl4", "space_group": "P4/mnc", "property": "surface energy and band edges", "of": {"face": "(1 0 1)", "termination": "Cl, with Tl at 0.53 Å beneath it as cut"}, "method": {"name": "r²SCAN+rVV10 on a slab, with HSE06 for the band edges that are marked so", "program": "dft", "known_error": "In our tests on ten faces, ionisation energies were on average 0.4 eV off in HSE06 and 0.8 in r²SCAN, and up to 1.1 and 1.7 too low (MgO), and seven faces' affinities 0.3 and 0.4 eV off on average, and up to 0.9 and 1.2; the surface energy is untested."}, "notes": ["The cut breaks 15.6 Tl–Cl (3.15 to 3.63 Å) bonds per nm², besides 3.9 Tl–Tl (3.51 to 3.54 Å) contacts, for the two new faces together.", "The slab is bare and stoichiometric. A learned potential (PET-OMat) chose its cut and starting positions, from which r²SCAN+rVV10 relaxed it, with its middle held. A reconstruction may have been missed.", "The remaining notes are on the crystal's structure and ground state.", "Without spin–orbit coupling, the gap in r²SCAN+rVV10 of a halide of Tl or Pb is typically about 10% too narrow.", "With spin–orbit coupling a gap in r²SCAN+rVV10 is usually too narrow, so it needn't be nearer the real one than the gap without."], "values": {"surface_energy_J_per_m2": 0.29, "ionisation_energy_eV": 4.94, "electron_affinity_eV": 3.17, "ionisation_energy_hse06_eV": 5.04, "electron_affinity_hse06_eV": 2.96, "gap_at_face_eV": 1.77, "tensile_surface_stress_averaged_over_directions_N_per_m": 0.0, "outer_atoms_move_out_from_slab_middle_A": {"Cl": -0.26}}, "structure": {"cell": {"a": 8.311, "c": 9.167}, "sites": [["Tl", "4e", 0, 0, 0.3069], ["Tl", "8h", 0.1223, 0.328, 0], ["S", "2a", 0, 0, 0], ["Cl", "8g", 0.1635, 0.6635, 0.25]], "relaxed_in": "r²SCAN+rVV10", "starting_structure": "a calculated one from the Materials Project", "slab": {"atoms": 66, "thickness_A": 18.5, "surface_cell": {"a": 8.31, "b": 12.37, "gamma": 90.0}}}, "ground_state": {"method": "r²SCAN+rVV10", "program": "dft", "energy_above_hull_meV_per_atom": 0, "magnetic_order": "none"}, "notes_on_the_results": {"notes": ["The values leave out spin–orbit coupling, which takes the crystal's gap from 1.77 to 1.56 eV, and can move both band edges."]}, "run_times": {"this_property": ["The learned potential PET-OMat, first guess at the structure, which DFT may not use (22 atoms): 9 s on 4 vCPUs (AMD EPYC).", "The learned potential PET-OMat, screening and relaxations of candidate slabs, 3 runs (at most 128 atoms): from 49 s (1 face) to 7.6 min (13 faces) on 16 vCPUs (AMD EPYC), summing to 9.9 min.", "r²SCAN+rVV10 relaxation in a fixed cell, 8 runs (cell with vacuum): from 29 s (44 atoms, 4 k-points, 6 steps) to 67 s (44 atoms, 4 k-points, 11 steps) on 16 vCPUs (AMD EPYC), summing to 6.2 min.", "r²SCAN+rVV10 single point, 12 runs: from 10 s (44 atoms, 18 k-points) to 3.0 min (132 atoms, 6 k-points, cell with vacuum) on 16 vCPUs (AMD EPYC), summing to 7.7 min.", "r²SCAN+rVV10 single point, 3 runs: from 8 s (22 atoms, 3×3×3 k-mesh) to 23 s (44 atoms, 2 k-points, cell with vacuum) on 4 vCPUs (AMD EPYC), summing to 41 s.", "r²SCAN+rVV10 single point with band energies, 4 runs (cell with vacuum): from 74 s (66 atoms, 6 k-points, bands at 14 k-points) to 3.5 min (132 atoms, 6 k-points, bands at 10 k-points) on 16 vCPUs (AMD EPYC), summing to 7.6 min.", "r²SCAN+rVV10 single point with band energies (22 atoms, 3×3×3 k-mesh, bands at 1 k-point): 13 s on 4 vCPUs (AMD EPYC).", "HSE06 single point, 5 runs: from 24 s (22 atoms, 3×3×3 k-mesh) to 3.6 min (88 atoms, 2 k-points, cell with vacuum) on 16 vCPUs (AMD EPYC), summing to 8.6 min.", "Together these used 11 vCPU-hours.", "These runs were for 4 cuts of its faces together."]}}